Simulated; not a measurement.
{"formula": "Rb2Ag2ThTe4", "space_group": "C2/m", "property": "refractive index and optical absorption", "method": {"name": "r²SCAN+rVV10 by independent particles, moved to HSE06's gap, without excitons, local fields, phonons or spin–orbit coupling", "program": "dft", "known_error": "In our tests on 54 crystals with direct gaps over 1.2 eV, it missed the refractive index measured below the gap by 3% on average, while Abbe numbers were about a quarter too high, and absorption near the edge was often only half the measured."}, "notes": ["If p, d or f levels of Te form a band edge, spin–orbit coupling mixes them, which can brighten a weak or forbidden transition, though not one that parity forbids, and can shrink the spread between polarisations.", "The onsets share the error of HSE06's gap. In our tests on 80 compounds of Cu or Ag, HSE06 missed the measured gap by 0.35 eV on average, and was usually too narrow.", "The remaining notes are on the crystal's structure and ground state.", "r²SCAN+rVV10 puts Cu's and Ag's filled d levels too high, so such a compound's gap is typically 0.6 to 1.1 eV too narrow, and can close."], "caution": "Some of these results are doubtful; see the notes after them.", "values": {"refractive_index_at_long_wavelengths": 2.64, "electronic_permittivity": 6.96, "refractive_index_at_589_nm": 3.06, "refractive_index_at_589_nm_by_polarisation": {"perpendicular to the ab plane": 2.87, "along a": 3.14, "along b": 3.17}, "birefringence_at_long_wavelengths": 0.166, "birefringence_at_589_nm": 0.299, "abbe_number": null, "onset_of_direct_absorption_at_1_per_μm_eV": 2.03, "onset_above_band_gap_eV": 0.84, "onset_of_direct_absorption_at_10_per_μm_eV": 2.68, "direct_absorption_at_589_nm_per_μm": 1.4, "efficiency_of_an_ideal_solar_cell_0.5_μm_thick_by_direct_absorption_percent": 12.8}, "structure": {"cell": {"a": 16.466, "b": 4.545, "c": 8.642, "beta": 109.68}, "sites": [["Rb", "4i", 0.135, 0, 0.5706], ["Ag", "4i", 0.3157, 0, 0.0103], ["Th", "2a", 0, 0, 0], ["Te", "4i", 0.1981, 0, 0.1963], ["Te", "4i", 0.4853, 0, 0.2427]], "relaxed_in": "r²SCAN+rVV10", "starting_structure": "a calculated one from the Alexandria database"}, "ground_state": {"method": "r²SCAN+rVV10", "program": "dft", "energy_above_hull_meV_per_atom": 0, "magnetic_order": "none"}, "notes_on_the_results": {"notes": ["Every transition is moved up by 0.25 eV, which makes the least direct gap 1.19 eV, as in HSE06. That is also its band gap.", "The transition across r²SCAN+rVV10's least direct gap, at Γ, is forbidden or nearly so: its Kane energy 2|p|²/m is under 0.01 eV. The first transition at that point whose mean Kane energy is 1 eV or more lies 1.14 eV higher.", "Direct absorption that is under 1 per μm, but can still matter in a thick piece, begins at the least direct gap of 1.19 eV.", "Some polarisation reaches 1 per μm at 1.92 eV, and at 2.14 eV all of them do, a spread of 0.22 eV. The first polarisation lies along a and the last at 8° from a, 9° apart.", "Up to 8 eV, the mean ε₂, smoothed by 0.1 eV, has peaks of 9.6 at 3.3 eV and 8.8 at 5.5 eV.", "Light of 589 nm lies above the direct gap, so the index there is the real part of a complex one, which we haven't tested and which can change fast with the wavelength. The mean index rises by 0.3941 from 656 to 486 nm, for an Abbe number of 5.2, which doesn't count, since the crystal absorbs at or near those wavelengths.", "Sunlight (AM1.5G) offers 40.6 mA/cm² above the band gap of 1.19 eV, of which a film 500 nm thick on a mirror, with no reflection at its front, absorbs 16.0. With only the radiative loss of a perfect absorber with that gap, a film's efficiency would be 12.8%.", "Spin–orbit coupling, which is left out, narrows the least direct gap by 0.10 eV, and may move the onsets by as much."]}, "run_times": {"this_property": ["HSE06 single point with band energies (9 atoms, 72 k-points, bands at 2 k-points): 47 s on 16 vCPUs (Intel Xeon).", "HSE06 single point (9 atoms, 72 k-points): 49 s on 16 vCPUs (Intel Xeon).", "r²SCAN+rVV10 single point with independent-particle optics (9 atoms, 108 k-points, 131 bands, k·p interpolation between the k-points): 2.4 min on 4 vCPUs (Intel Xeon).", "r²SCAN+rVV10 single point with independent-particle optics (9 atoms, 108 k-points, 1 k-point for the optics, 28 empty bands): 72 s on 4 vCPUs (Intel Xeon).", "Together these used 40 vCPU-minutes."]}}